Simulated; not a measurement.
{"formula": "Ta8Mn", "space_group": "I4/mmm", "property": "Bader charges", "method": {"name": "r²SCAN, with Bader's analysis of the density", "program": "our DFT code", "known_error": "In our tests on over 100 crystals, our DFT code's and VASP's mean charges of an element differed by 0.01 e in the median, and by about 0.3 e at most, in perchlorates, where our DFT code's match a calculation with all the electrons."}, "notes": ["Sites are numbered by element in the order of the structure's list, and are given only where an element's atoms differ by 0.05 e or more.", "A Bader charge is not an oxidation state: in a salt it's usually smaller, and in an alloy it also counts how the atoms share the space.", "Our own script averages the atoms' charges, and gives any maximum of the density on a bond between two like atoms of a non-metal or metalloid to those atoms.", "Electrons between the atoms, as in an electride, count as an atom's unless the density has a maximum there.", "The values leave out spin–orbit coupling.", "The remaining notes are on the crystal's structure and ground state.", "r²SCAN can give a metal moments that are too large, or that the real one lacks, and can choose the wrong order."], "values": {"mean_charges_e": {"Ta": 0.05, "Mn": -0.37}, "charges_of_unlike_sites_e": {"Ta1": 0.09, "Ta2": 0.01}, "mean_basin_volumes_Å3": {"Ta": 17.8, "Mn": 15.2}}, "structure": {"cell": {"a": 9.731, "c": 3.324}, "sites": [["Ta", "8h", 0.3359, 0.3359, 0], ["Ta", "8i", 0.3311, 0, 0], ["Mn", "2a", 0, 0, 0]], "relaxed_in": "r²SCAN", "starting_structure": "a calculated one from the Alexandria database"}, "ground_state": {"method": "r²SCAN", "program": "our DFT code", "energy_above_hull_meV_per_atom": 62, "magnetic_order": "ferromagnetic"}, "run_times": {"this_property": ["Our DFT code, r²SCAN single point with Bader charges (9 atoms, 648 k-points, spin-polarised): 38 s on 16 vCPUs (AMD EPYC)."]}}